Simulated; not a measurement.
{"formula": "LaMg11Rh", "space_group": "C2/m", "property": "Bader charges", "method": {"name": "r²SCAN, with Bader's analysis of the density", "program": "our DFT code", "known_error": "In our tests on over 100 crystals, our DFT code's and VASP's mean charges of an element differed by 0.01 e in the median, and by about 0.3 e at most, in perchlorates, where our DFT code's match a calculation with all the electrons."}, "notes": ["A Bader charge is not an oxidation state: in a salt it's usually smaller, and in an alloy it also counts how the atoms share the space.", "Our own script averages the atoms' charges, and gives any maximum of the density on a bond between two like atoms of a non-metal or metalloid to those atoms.", "Electrons between the atoms, as in an electride, count as an atom's unless the density has a maximum there."], "caution": "Some of these results are doubtful; see the notes after them.", "values": {"mean_charges_e": {"La": 1.1, "Mg": null, "Rh": -6.65}, "mean_basin_volumes_Å3": {"La": 29.1, "Mg": 14.6, "Rh": 74.3}, "electrons_outside_the_atoms_per_formula_unit": null}, "structure": {"cell": {"a": 5.688, "b": 14.277, "c": 7.705, "beta": 110.46}, "sites": [["La", "2a", 0, 0, 0], ["Mg", "2c", 0, 0, 0.5], ["Mg", "4e", 0.25, 0.25, 0], ["Mg", "8j", 0.0964, 0.3971, 0.2259], ["Mg", "8j", 0.1977, 0.1673, 0.3626], ["Rh", "2d", 0, 0.5, 0.5]], "relaxed_in": "r²SCAN", "starting_structure": "a calculated one from the Alexandria database"}, "ground_state": {"method": "r²SCAN", "program": "our DFT code", "energy_above_hull_meV_per_atom": 29, "magnetic_order": "none"}, "notes_on_the_results": {"notes": ["The density has maxima away from the nuclei, whose 3.05 electrons per formula unit belong to no atom.", "Some are so faint that a small change of the density could remove them. Mg has +0.78 e with them and about +0.50 without, so its charge is not settled.", "The basins leave out 10% of the cell, where the density is under 0.001 electrons per bohr³ or belongs to no atom."]}, "run_times": {"this_property": ["Our DFT code, r²SCAN single point with Bader charges (13 atoms, 375 k-points): 38 s on 16 vCPUs (AMD EPYC)."]}}